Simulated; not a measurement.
{"formula": "InGaS3", "space_group": "Cmc2_1", "property": "Seebeck coefficient against doping and temperature", "of": {"carriers": "electrons"}, "method": {"name": "Boltzmann equation at a constant relaxation time, on r²SCAN's bands with spin–orbit coupling and without rVV10", "program": "The DFT code and BoltzTraP2 26.3.1", "known_error": "In our only tests with gaps over 1 eV in r²SCAN, on three oxides and TiCoSb, whose gaps reach 2.2 eV, it fell short of all 14 measured coefficients, typically by a third. Our checks add no k-points between the lines that a note describes, so a value can occasionally be off by several times what they show, above all where many bands cross near an edge, as in a supercell."}, "notes": ["Each mass is that of one parabolic band with as many electrons and the same conductivity or Seebeck coefficient.", "The values without an axis are for grains of all orientations side by side.", "While one sign of carrier conducts, the coefficient depends on how the relaxation time changes with energy, and not on its length. The second set of values has scattering in proportion to the density of states, which in doped crystals missed measurements by more, nearly always falling short, and sometimes had the wrong sign.", "Doping only moves the Fermi level in the static crystal's bands, which is crude at 10²¹ per cm³. Phonon drag and polarons are left out, and whether the crystal can be so doped or so heated isn't calculated.", "The remaining notes are on the crystal's structure and ground state.", "The gap in r²SCAN+rVV10 is typically 20 to 30% too narrow, by our tests."], "structure": {"cell": {"a": 3.763, "b": 19.235, "c": 6.157}, "sites": [["In", "4a", 0, 0.1667, 0], ["Ga", "4a", 0, 0.3856, 0.0555], ["S", "4a", 0, 0.0646, 0.7064], ["S", "4a", 0, 0.2797, 0.2402], ["S", "4a", 0, 0.3969, 0.6948]], "relaxed_in": "r²SCAN+rVV10", "starting_structure": "a calculated one from the Materials Project"}, "values": {"net_doping_per_cm3": [1e+18, 1e+19, 1e+20, 1e+21], "seebeck_coefficient_microvolt_per_K": {"300 K": [-316, -139, -44, -49], "600 K": [-419, -231, -115, -91], "900 K": [-524, -333, -191, -124]}, "seebeck_coefficient_with_scattering_by_density_of_states_microvolt_per_K": {"300 K": [-265, -94, 10, 2], "600 K": [-351, -162, -10, 50], "900 K": [-420, -226, -56, 49]}, "seebeck_coefficient_by_axis_microvolt_per_K": {"a": {"300 K": [-317, -140, -53, -49], "600 K": [-427, -240, -134, -96], "900 K": [-544, -354, -214, -135]}, "b": {"300 K": [-316, -139, -40, -32], "600 K": [-416, -227, -97, -61], "900 K": [-504, -311, -158, -82]}, "c": {"300 K": [-314, -136, -36, -60], "600 K": [-413, -225, -108, -103], "900 K": [-517, -327, -188, -132]}}, "conductivity_over_relaxation_time_1e18_per_ohm_m_s": {"300 K": [0.1, 0.99, 6.6, 29], "600 K": [0.088, 0.83, 5.7, 27], "900 K": [0.061, 0.59, 4.5, 24]}, "conductivity_over_relaxation_time_by_axis_1e18_per_ohm_m_s": {"a": {"300 K": [0.12, 1.1, 7.9, 46], "600 K": [0.099, 0.95, 7.1, 41], "900 K": [0.074, 0.72, 5.9, 37]}, "b": {"300 K": [0.097, 0.92, 6.2, 18], "600 K": [0.081, 0.77, 5.1, 16], "900 K": [0.054, 0.52, 3.7, 14]}, "c": {"300 K": [0.1, 0.95, 5.7, 25], "600 K": [0.083, 0.78, 5.0, 23], "900 K": [0.056, 0.54, 4.0, 21]}}, "fermi_level_above_the_conduction_band_bottom_eV": {"300 K": [-0.03, 0.05, 0.24, 0.44], "600 K": [-0.12, 0.01, 0.2, 0.42], "900 K": [-0.26, -0.08, 0.13, 0.38]}, "conductivity_mass_in_electron_masses": {"300 K": [0.27, 0.28, 0.43, 0.96], "600 K": [0.32, 0.34, 0.49, 1.1], "900 K": [0.46, 0.48, 0.63, 1.2]}, "seebeck_mass_in_electron_masses": {"300 K": [0.25, 0.25, 0.32, 1.6], "600 K": [0.28, 0.29, 0.46, 1.6], "900 K": [0.42, 0.44, 0.64, 1.6]}, "highest_power_factor_over_relaxation_time_1e10_W_per_m_K2_s": {"300 K": 7.8, "600 K": 22, "900 K": 37}, "doping_at_that_power_factor_per_cm3": {"300 K": 6e+20, "600 K": 1e+21, "900 K": 1e+21}, "seebeck_coefficient_at_that_power_factor_microvolt_per_K": {"300 K": -62, "600 K": -91, "900 K": -124}, "with_a_coefficient_of_at_least_100_microvolt_per_K": {"highest_power_factor_over_relaxation_time_1e10_W_per_m_K2_s": {"300 K": 1.9, "600 K": 21}, "doping_at_that_power_factor_per_cm3": {"300 K": 1e+19, "600 K": 7e+20}, "seebeck_coefficient_at_that_power_factor_microvolt_per_K": {"300 K": -136, "600 K": -100}}, "gap_of_these_bands_eV": 2.27}, "ground_state": {"method": "r²SCAN+rVV10", "program": "dft", "energy_above_hull_meV_per_atom": 0, "magnetic_order": "none"}, "notes_on_the_results": {"notes": ["The bands have a gap of 2.27 eV, against a gap of 2.28 eV without spin–orbit coupling.", "Within 0.3 eV of their bottom, the conduction bands have minima at Γ (one valley).", "The sums count the calculated bands' states within 1.2 eV of the band edges, with BoltzTraP2's limit on the Fermi function's argument (fd._FD_XMAX) set to 60. For the second set, our script finds the mean squared velocity at each energy in bins of 0.005 meV, on up to eight randomly shifted k-meshes.", "BoltzTraP2 interpolated the bands from 815 k-points that symmetry leaves distinct, and misses further points near the edges by about 2 meV. The crystal's lattice planes lie up to 9.6 Å apart, so each k-point near a band edge was put on a line of 16 across the zone, at right angles to those planes. As a check, the sums were repeated with lines of half as many, and with a Fourier series that is smoother from one line to the next, each time with other random shifts. That changes the given tables of Seebeck coefficients and conductivities by 1% or less, with a coefficient's size taken as at least 86 μV/K and at most 500.", "The highest power factor is sought among the dopings of 10¹⁷ to 10²¹ per cm³ that give the coefficient the carriers' own sign, and leave the Fermi level within 0.5 eV of the gap. At 600 and 900 K it is still rising at one of those limits. At 300 and 600 K its coefficient is under 100 μV/K in size, so the carriers' own conduction of heat would leave a poor thermoelectric."]}, "run_times": {"this_property": ["r²SCAN single point, 2 runs (10 atoms): 9 s (40 k-points) and 22 s (200 k-points) on 4 vCPUs (AMD EPYC).", "r²SCAN single point with band energies, 2 runs (10 atoms, 40 k-points): 12 s (bands at 14 k-points) and 25 s (bands at 63 k-points) on 4 vCPUs (AMD EPYC).", "r²SCAN+SOC single point with band energies, 7 runs (10 atoms, 40 k-points): from 12 s (bands at 12 k-points) to 2.4 min (bands at 199 k-points) on 16 vCPUs, summing to 8.1 min.", "BoltzTraP2, band interpolation and Boltzmann transport, 3 runs (10 atoms, 24 bands): from 47 s to 94 s (both of those: 815 irreducible k-points) on 4 vCPUs (Intel Xeon), summing to 3.7 min.", "BoltzTraP2, band interpolation and search for valleys (10 atoms, 24 bands, 226 irreducible k-points): 18 s on 4 vCPUs (AMD EPYC).", "Together these used 2.5 vCPU-hours."]}}